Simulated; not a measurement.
{"formula": "In2GeTe", "space_group": "I-42d", "property": "lattice thermal conductivity", "of": {"temperature_K": 600}, "method": {"name": "the phonons' Boltzmann equation with three-phonon, four-phonon and isotope scattering, and wave-like tunnelling between branches, on forces from r²SCAN+rVV10", "program": "The DFT code, phono3py 4.13 and FourPhonon 1.3, with our own scripts for the force constants", "known_error": "In our test of r²SCAN near 300 K on 44 crystals that are bonded in three dimensions, it lay typically 13% above single crystals' measured values and 50% above polycrystals', and one in ten was off by a factor of 2."}, "notes": ["The crystal is taken as perfectly ordered, and any mixing of its elements on one kind of site, as in a solid solution, would usually lower the conductivity, and greatly if their masses differ widely.", "The conductivity is a mean over directions, for the perfect lattice as it is at 0 K, whether or not that survives to this temperature.", "The force constants were fitted to the forces in 140 randomly displaced supercells, without the long-range forces of Born charges, for which the crystal's gap in r²SCAN+rVV10 is too narrow.", "The strongest bonds set the cubic forces' share, which says little of a loosely held atom.", "The carriers' medians are weighted by the heat that each mode carries, and that of the free path needn't be the product of the other two. These medians follow whichever modes still carry the heat, so more scattering can raise them.", "Branches are counted from the lowest at each wavevector.", "The phonons' mesh has 1,210 wavevectors, and a listed mode's share of the heat is that of all its equivalent wavevectors together. The modes nearest Γ also stand for the longer waves that the mesh misses, so their shares, and those of the lowest frequencies, depend on the mesh. The four-phonon rates are sampled at random, so the lifetime and share of a mode that is scattered mostly that way can be far off.", "Tunnelling between branches is in the conductivity, and is left out of the shares of the heat and of the medians.", "The grains' walls are taken to scatter every phonon. The values by axis within one grain have the bulk crystal's tunnelling.", "Wavevectors q are in the reciprocal axes of the conventional cell.", "The values leave out spin–orbit coupling.", "The remaining notes are on the crystal's structure and ground state.", "The ground state's two gaps alone don't show whether spin–orbit coupling has inverted the bands.", "With spin–orbit coupling a gap in r²SCAN+rVV10 is usually too narrow, unless the bands are inverted, so it needn't be nearer the real one than the gap without."], "caution": "The crystal's structure or ground state is in some doubt; see the notes after the results.", "values": {"conductivity_W_per_m_K": 2.2, "conductivity_by_axis_W_per_m_K": {"a": 2.3, "b": 2.3, "c": 2.1}, "isotopically_pure_conductivity_W_per_m_K": 2.3, "conductivity_in_100_nm_grains_W_per_m_K": 1.5, "conductivity_by_axis_within_one_100_nm_grain_W_per_m_K": {"a": 1.5, "b": 1.5, "c": 1.3}, "frequency_below_which_heat_is_carried_in_100_nm_grains_cm-1": {"50%": 38, "90%": 91}, "percent_of_heat_by_the_lowest_three_branches_in_100_nm_grains": 56, "lattice_thermal_diffusivity_mm2_per_s": 1.8, "isochoric_heat_capacity_MJ_per_m3_K": 1.27, "heat_carriers": {"median_free_path_nm": 41, "median_speed_km_per_s": 1.7, "median_lifetime_ps": 24, "percent_of_heat_capacity_that_carries_half_the_heat": 1.1}, "frequency_below_which_heat_is_carried_cm-1": {"50%": 28, "90%": 75}, "percent_of_heat_by_frequency_cm-1": {"0 to 20": 32, "20 to 40": 37, "40 to 60": 15, "60 to 80": 7, "80 to 100": 4, "100 to 120": 3, "over 120": 2}, "percent_of_heat_by_branch": {"1": 28, "2": 22, "3": 21, "4": 4, "5": 3, "6": 4, "7 to 24": 20}, "modes_that_carry_the_most_heat": [{"branch": 3, "at": "q = (1/11, 0, 0)", "equivalent_wavevectors": 4, "frequency_cm-1": 16, "speed_km_per_s": 3.4, "lifetime_ps": 110, "percent_of_heat": 5.6}, {"branch": 1, "at": "q = (1/11, 0, 1/5)", "equivalent_wavevectors": 8, "frequency_cm-1": 11, "speed_km_per_s": 1.5, "lifetime_ps": 160, "percent_of_heat": 3.0}, {"branch": 2, "at": "q = (1/11, 0, 0)", "equivalent_wavevectors": 4, "frequency_cm-1": 10, "speed_km_per_s": 2.1, "lifetime_ps": 150, "percent_of_heat": 2.9}, {"branch": 3, "at": "q = (0, 0, 1/5)", "equivalent_wavevectors": 2, "frequency_cm-1": 18, "speed_km_per_s": 3.4, "lifetime_ps": 99, "percent_of_heat": 2.8}, {"branch": 1, "at": "q = (1/11, 0, 0)", "equivalent_wavevectors": 4, "frequency_cm-1": 10, "speed_km_per_s": 2.1, "lifetime_ps": 140, "percent_of_heat": 2.7}, {"branch": 3, "at": "q = (1/11, 1/11, 0)", "equivalent_wavevectors": 4, "frequency_cm-1": 25, "speed_km_per_s": 3.6, "lifetime_ps": 52, "percent_of_heat": 2.6}, {"branch": 3, "at": "q = (1/11, 0, 1/5)", "equivalent_wavevectors": 8, "frequency_cm-1": 26, "speed_km_per_s": 3.5, "lifetime_ps": 25, "percent_of_heat": 2.5}, {"branch": 2, "at": "q = (1/11, 0, 1/5)", "equivalent_wavevectors": 8, "frequency_cm-1": 15, "speed_km_per_s": 2.1, "lifetime_ps": 50, "percent_of_heat": 1.8}], "heat_capacity_weighted_anharmonic_linewidth_percent_of_frequency": 2.8, "that_linewidth_without_four_phonon_scattering_percent": 1.5, "cubic_forces_at_classical_thermal_displacements_percent_of_harmonic": 28, "four_phonon_percent_of_heat_carrying_phonons_scattering": 33, "tunnelling_percent_of_conductivity": 6}, "structure": {"cell": {"a": 6.358, "c": 12.747}, "sites": [["In", "8d", 0.206, 0.25, 0.125], ["Ge", "4a", 0, 0, 0], ["Te", "4b", 0, 0, 0.5]], "relaxed_in": "r²SCAN+rVV10", "starting_structure": "a calculated one from the Alexandria database"}, "ground_state": {"method": "r²SCAN+rVV10", "program": "dft", "energy_above_hull_meV_per_atom": 6, "magnetic_order": "none"}, "notes_on_the_results": {"notes": ["The conductivity would be 65% higher without four-phonon scattering, and unchanged in the relaxation-time approximation.", "Our own correction for the longest sound waves, which phono3py's mesh samples poorly, gives 12% of the conductivity.", "Tunnelling isn't calculated again for the mean values without four-phonon scattering, with one isotope of each element and in grains, but is held at 0.12 W/(m K).", "By the fitted force constants, the lowest optical mode at Γ is 38 cm⁻¹, moving the atoms mostly perpendicular to c, with 66% of its kinetic energy on In and 25% on Te; and the lowest mode of the waves that double the cell, at q = (1/2, 1/2, 0), is 30 cm⁻¹, moving the atoms mostly perpendicular to c, with 58% of its kinetic energy on In, 27% on Te and 14% on Ge. Under 40 cm⁻¹ the fit can be off by tens of cm⁻¹, and can hide a weak instability.", "A separate calculation of its harmonic spectrum, by frozen waves, found no imaginary mode at its own wavevectors.", "The remaining notes are on the crystal's structure and ground state.", "In r²SCAN+rVV10, a gap as narrow as this crystal's is often half the real one, or less."]}, "run_times": {"this_property": ["Drawing of randomly displaced supercells: 1 s on 4 vCPUs (AMD EPYC).", "r²SCAN+rVV10 single point, 144 runs: from 11 s (32 atoms, 12 k-points) to 98 s (40 atoms, 60 k-points) on 16 vCPUs (AMD EPYC), summing to 60 min.", "phono3py and FourPhonon, phonon Boltzmann transport with three-phonon scattering and randomly sampled four-phonon processes, after a fit of force constants to given forces (8 atoms, 1,210 three-phonon q-points): 2.5 min on 16 vCPUs (AMD EPYC).", "Together these used 17 vCPU-hours."]}}